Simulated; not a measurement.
{"material": "amorphous Mg₀.₆Al₀.₄O₁.₂ on Si", "family": "amorphous insulators on silicon, germanium and other cubic channels", "design": {"channel": "Si", "host": "Mg", "guest": "Al", "share": 0.4, "nitrogen": 0}, "what": "one cell of amorphous Mg₀.₆Al₀.₄O₁.₂", "formula": "Al24Mg36O72", "method": "Quenched from the melt with the learned potential PET-MAD, which also gave the vibrations, and relaxed with its cell in r²SCAN (our DFT code). The gap with vibrations is from one snapshot, so its difference from the gap at rest is noisy. A gap is at Γ. It passes over one filled level for every 20 anions, and up to as many empty ones that are spread over fewer than ten atoms. The optical permittivity is from r²SCAN in VASP.", "check_against_measurements": {"summary": "This method failed its check, against internal photoemission from one group on 12 channels and photoemission from seven groups on silicon. Between channels, a change in the insulator's conduction edge over the channel's valence edge was 0.68 eV off (root mean square), where 0.5 was allowed and predicting no change gives 0.70. A change of insulator was 0.69 eV off for electrons, against 0.64, and 0.87 for holes, against 0.92. Without silica, both were about twice as far off as predicting no change. Against internal photoemission, the conduction edges of insulators other than silica lay 0.5 eV too low on silicon, on average, and 0.5 eV too high on germanium. Barriers for holes were 0.7 eV too high on average, and Al₂O₃'s and HfO₂'s on silicon 0.9 to 2.3 eV too high. Nine of the alloy channels weren't compared, SiGe among them. The channel's gap, which the barrier for electrons subtracts, is unchecked, as are the density, the permittivity and the bonds.", "properties": {}}, "caveats": ["By our own rule, a cell is partly crystallised if its cations' strongest Bragg peak is over half a perfect crystal's. Glassy ones have 0.15 to 0.4 of it, and some lie between.", "The hybrid's gaps of these glasses can miss those of real films by about 2 eV either way. Silica's is 9.9 eV against a measured 8.9 (Afanas'ev and Stesmans, 2000)."], "quench_ps": 14.4, "partly_crystallised": false, "density_g_cm3": 2.884, "optical_permittivity_zz": 2.763, "gap_ev": {"r2scan": 3.668, "hse06": 4.655, "dielectric_dependent_pbe0": 6.46, "dielectric_dependent_pbe0_with_vibrations": 6.039}, "cations": {"Al": {"anions_around": 4.125, "median_bond_angstrom": 1.763}, "Mg": {"anions_around": 4.5, "median_bond_angstrom": 2.038}}, "largest_force_left_ev_angstrom": 0.034, "structure_from_learned_potential": {"lattice_angstrom": [[11.581, 0.0, 0.0], [0.0, 11.581, 0.0], [0.0, 0.0, 11.581]], "sites_fractional": [["O", 0.3162, 0.6963, 0.9304], ["O", 0.5829, 0.7394, 0.8279], ["O", 0.8486, 0.4544, 0.0153], ["Al", 0.2572, 0.378, 0.5252], ["Al", 0.5199, 0.7706, 0.6962], ["Mg", 0.8071, 0.29, 0.9893], ["O", 0.0186, 0.0198, 0.1763], ["O", 0.5767, 0.8225, 0.3163], ["Al", 0.7019, 0.9026, 0.3544], ["O", 0.6739, 0.4301, 0.5826], ["Al", 0.0626, 0.885, 0.6926], ["Mg", 0.6628, 0.1707, 0.3319], ["O", 0.6929, 0.1688, 0.0039], ["Al", 0.1828, 0.3561, 0.9119], ["Mg", 0.9468, 0.764, 0.4619], ["O", 0.293, 0.9244, 0.0031], ["Mg", 0.2036, 0.3011, 0.2205], ["Mg", 0.0816, 0.5301, 0.7282], ["O", 0.2116, 0.0416, 0.3887], ["Al", 0.7231, 0.8025, 0.5937], ["Mg", 0.9098, 0.0861, 0.619], ["Mg", 0.4753, 0.7573, 0.9576], ["O", 0.7558, 0.1343, 0.6622], ["Mg", 0.4052, 0.623, 0.4997], ["O", 0.541, 0.4944, 0.7723], ["O", 0.793, 0.7289, 0.0096], ["Al", 0.3182, 0.1203, 0.4746], ["O", 0.3816, 0.956, 0.2238], ["O", 0.3771, 0.8013, 0.7214], ["O", 0.1275, 0.4347, 0.5833], ["O", 0.7892, 0.8323, 0.7295], ["O", 0.3585, 0.7821, 0.4623], ["O", 0.1959, 0.6055, 0.3371], ["O", 0.5873, 0.8692, 0.5965], ["O", 0.7886, 0.8309, 0.4598], ["Mg", 0.5983, 0.0598, 0.6243], ["O", 0.7717, 0.4503, 0.3329], ["Mg", 0.4436, 0.4544, 0.0757], ["Mg", 0.0127, 0.4504, 0.059], ["Mg", 0.5419, 0.907, 0.1619], ["Mg", 0.4831, 0.8954, 0.4471], ["O", 0.7606, 0.6433, 0.6274], ["Al", 0.8632, 0.566, 0.2938], ["Mg", 0.1082, 0.141, 0.7702], ["O", 0.2969, 0.4604, 0.9218], ["O", 0.057, 0.419, 0.8574], ["O", 0.1594, 0.8334, 0.8003], ["O", 0.8117, 0.1764, 0.2586], ["O", 0.0408, 0.2401, 0.2433], ["Al", 0.6294, 0.5532, 0.6643], ["O", 0.6374, 0.0265, 0.4152], ["Mg", 0.2256, 0.7686, 0.3686], ["Mg", 0.7636, 0.3036, 0.6695], ["O", 0.0799, 0.8385, 0.4017], ["Mg", 0.3233, 0.9428, 0.658], ["Mg", 0.5228, 0.6735, 0.2425], ["O", 0.3036, 0.5578, 0.1383], ["O", 0.1892, 0.8083, 0.1913], ["Mg", 0.5844, 0.346, 0.8318], ["O", 0.352, 0.0347, 0.7992], ["O", 0.5537, 0.1898, 0.1966], ["Al", 0.1659, 0.9173, 0.9279], ["O", 0.9892, 0.7675, 0.63], ["O", 0.9325, 0.1714, 0.0201], ["Al", 0.0039, 0.3433, 0.5887], ["O", 0.954, 0.3616, 0.4483], ["O", 0.1321, 0.3209, 0.0542], ["O", 0.7549, 0.9146, 0.2051], ["Mg", 0.7011, 0.8539, 0.8885], ["Al", 0.0625, 0.168, 0.1055], ["O", 0.1237, 0.0638, 0.9263], ["O", 0.2225, 0.1384, 0.1396], ["Al", 0.3224, 0.8497, 0.1303], ["Mg", 0.9556, 0.1054, 0.3124], ["O", 0.4432, 0.7608, 0.1256], ["Mg", 0.726, 0.0976, 0.8416], ["O", 0.0147, 0.2133, 0.6554], ["Mg", 0.729, 0.5674, 0.0716], ["O", 0.5327, 0.6506, 0.6025], ["Mg", 0.8253, 0.4859, 0.5104], ["O", 0.523, 0.2487, 0.6941], ["Al", 0.0546, 0.8769, 0.1523], ["Al", 0.2685, 0.7269, 0.7901], ["Al", 0.4813, 0.0094, 0.89], ["O", 0.2859, 0.2328, 0.5683], ["O", 0.5794, 0.5355, 0.1496], ["O", 0.9418, 0.6223, 0.8161], ["O", 0.9883, 0.5005, 0.2287], ["Mg", 0.8866, 0.451, 0.8364], ["O", 0.4158, 0.0309, 0.5449], ["O", 0.4485, 0.1257, 0.9824], ["O", 0.9689, 0.0429, 0.466], ["Al", 0.3136, 0.5072, 0.2859], ["Mg", 0.2831, 0.1165, 0.9666], ["O", 0.374, 0.3681, 0.2093], ["Al", 0.4586, 0.2682, 0.2818], ["Mg", 0.8971, 0.3273, 0.2933], ["O", 0.0967, 0.6027, 0.0295], ["O", 0.9292, 0.6027, 0.4266], ["Mg", 0.5213, 0.3529, 0.5591], ["Mg", 0.7991, 0.0708, 0.101], ["O", 0.2292, 0.3942, 0.3731], ["Mg", 0.3717, 0.4989, 0.7529], ["O", 0.533, 0.3461, 0.9895], ["O", 0.5546, 0.3133, 0.3898], ["O", 0.2402, 0.2416, 0.8321], ["O", 0.5922, 0.0127, 0.7896], ["O", 0.3607, 0.1722, 0.338], ["O", 0.765, 0.6571, 0.2252], ["O", 0.4489, 0.5568, 0.3477], ["O", 0.0421, 0.8615, 0.9967], ["Al", 0.555, 0.2095, 0.0459], ["Al", 0.2868, 0.0661, 0.2544], ["Al", 0.8751, 0.7081, 0.7148], ["O", 0.2336, 0.5992, 0.7277], ["Mg", 0.0735, 0.4911, 0.4006], ["O", 0.9874, 0.0008, 0.752], ["O", 0.8007, 0.9793, 0.9466], ["Mg", 0.9656, 0.7034, 0.9683], ["O", 0.7565, 0.3294, 0.832], ["O", 0.3777, 0.4558, 0.5753], ["O", 0.9004, 0.4297, 0.6616], ["O", 0.5474, 0.9095, 0.9892], ["O", 0.9622, 0.762, 0.1848], ["Al", 0.8134, 0.7808, 0.1521], ["Al", 0.1001, 0.9716, 0.4641], ["O", 0.1623, 0.9589, 0.6032], ["Mg", 0.3682, 0.1916, 0.7268], ["Al", 0.2462, 0.5823, 0.0019], ["Mg", 0.0996, 0.6429, 0.1981], ["Mg", 0.9567, 0.0159, 0.9242], ["Mg", 0.6047, 0.4619, 0.308]]}, "structure_after_r2scan": {"lattice_angstrom": [[11.526, 0.144, -0.045], [0.144, 11.93, -0.044], [-0.045, -0.044, 11.202]], "sites_fractional": [["O", 0.32, 0.6907, 0.9291], ["O", 0.5928, 0.7361, 0.8194], ["O", 0.8508, 0.4524, 0.0198], ["Al", 0.2559, 0.3756, 0.5285], ["Al", 0.5165, 0.7687, 0.69], ["Mg", 0.811, 0.2884, 0.9901], ["O", 0.0257, 0.0145, 0.1913], ["O", 0.5784, 0.8266, 0.3157], ["Al", 0.7018, 0.9053, 0.3546], ["O", 0.6683, 0.4382, 0.5837], ["Al", 0.0599, 0.8837, 0.6904], ["Mg", 0.6648, 0.1709, 0.3366], ["O", 0.6916, 0.174, 0.9964], ["Al", 0.1877, 0.3594, 0.9138], ["Mg", 0.9506, 0.7644, 0.4445], ["O", 0.2924, 0.9183, 0.0052], ["Mg", 0.1991, 0.2998, 0.2194], ["Mg", 0.0917, 0.535, 0.7326], ["O", 0.2113, 0.0492, 0.3895], ["Al", 0.7249, 0.7994, 0.5897], ["Mg", 0.9093, 0.0918, 0.6214], ["Mg", 0.4784, 0.755, 0.9488], ["O", 0.7519, 0.1408, 0.6581], ["Mg", 0.3887, 0.6206, 0.5025], ["O", 0.5454, 0.5046, 0.7876], ["O", 0.7979, 0.7301, 0.0057], ["Al", 0.3195, 0.124, 0.4753], ["O", 0.3798, 0.9502, 0.2306], ["O", 0.38, 0.8127, 0.7355], ["O", 0.1263, 0.4315, 0.5908], ["O", 0.7969, 0.83, 0.7261], ["O", 0.3536, 0.7819, 0.4706], ["O", 0.1999, 0.604, 0.3526], ["O", 0.5853, 0.8586, 0.5866], ["O", 0.7927, 0.8306, 0.4552], ["Mg", 0.6043, 0.0479, 0.604], ["O", 0.7735, 0.4555, 0.3286], ["Mg", 0.4436, 0.4558, 0.0751], ["Mg", 0.0183, 0.4572, 0.0548], ["Mg", 0.543, 0.9038, 0.156], ["Mg", 0.4713, 0.8893, 0.4382], ["O", 0.757, 0.6454, 0.624], ["Al", 0.865, 0.5681, 0.2917], ["Mg", 0.103, 0.142, 0.782], ["O", 0.2972, 0.4644, 0.9094], ["O", 0.0591, 0.4212, 0.8562], ["O", 0.1508, 0.8311, 0.8084], ["O", 0.8094, 0.1819, 0.2564], ["O", 0.0389, 0.2353, 0.2369], ["Al", 0.6268, 0.5596, 0.6708], ["O", 0.6467, 0.0297, 0.4208], ["Mg", 0.2229, 0.7651, 0.3726], ["Mg", 0.7591, 0.3072, 0.669], ["O", 0.0761, 0.8526, 0.3748], ["Mg", 0.3245, 0.9449, 0.6543], ["Mg", 0.5313, 0.6721, 0.244], ["O", 0.2982, 0.557, 0.1409], ["O", 0.1954, 0.7945, 0.1927], ["Mg", 0.5846, 0.3549, 0.8379], ["O", 0.3469, 0.0401, 0.7957], ["O", 0.5544, 0.183, 0.1979], ["Al", 0.1572, 0.9123, 0.9426], ["O", 0.9932, 0.7685, 0.6201], ["O", 0.9316, 0.1626, 0.0194], ["Al", 0.0032, 0.3432, 0.5933], ["O", 0.9581, 0.3609, 0.4457], ["O", 0.1468, 0.3463, 0.0618], ["O", 0.7545, 0.9137, 0.2018], ["Mg", 0.7049, 0.8509, 0.8847], ["Al", 0.0619, 0.1438, 0.1076], ["O", 0.1182, 0.0577, 0.9393], ["O", 0.223, 0.1383, 0.1355], ["Al", 0.3249, 0.8427, 0.1333], ["Mg", 0.9532, 0.1141, 0.3164], ["O", 0.4506, 0.76, 0.1239], ["Mg", 0.7173, 0.0962, 0.835], ["O", 0.0123, 0.2151, 0.6609], ["Mg", 0.7297, 0.5684, 0.0677], ["O", 0.5182, 0.6445, 0.6061], ["Mg", 0.8219, 0.4878, 0.5103], ["O", 0.5174, 0.2656, 0.7035], ["Al", 0.0547, 0.8691, 0.1882], ["Al", 0.2679, 0.7334, 0.7891], ["Al", 0.4801, 0.005, 0.8814], ["O", 0.2873, 0.2343, 0.5714], ["O", 0.5805, 0.5346, 0.1447], ["O", 0.9476, 0.622, 0.8102], ["O", 0.9944, 0.5053, 0.2288], ["Mg", 0.887, 0.4524, 0.8352], ["O", 0.4174, 0.0284, 0.538], ["O", 0.4505, 0.1154, 0.9831], ["O", 0.9685, 0.0445, 0.4681], ["Al", 0.3162, 0.5032, 0.2898], ["Mg", 0.2833, 0.1086, 0.9641], ["O", 0.3819, 0.3724, 0.2145], ["Al", 0.4605, 0.2663, 0.2826], ["Mg", 0.898, 0.3305, 0.2866], ["O", 0.0974, 0.6072, 0.0227], ["O", 0.9289, 0.6028, 0.431], ["Mg", 0.5202, 0.359, 0.5619], ["Mg", 0.7913, 0.0728, 0.0983], ["O", 0.2269, 0.3943, 0.3724], ["Mg", 0.377, 0.5091, 0.7516], ["O", 0.5194, 0.3376, 0.9922], ["O", 0.559, 0.3109, 0.3922], ["O", 0.2353, 0.2363, 0.8428], ["O", 0.5874, 0.0134, 0.775], ["O", 0.361, 0.1737, 0.3351], ["O", 0.761, 0.6584, 0.2241], ["O", 0.4512, 0.5579, 0.3499], ["O", 0.035, 0.8614, 0.0148], ["Al", 0.5513, 0.2052, 0.043], ["Al", 0.2896, 0.0665, 0.2522], ["Al", 0.8811, 0.7061, 0.7056], ["O", 0.2388, 0.6126, 0.7131], ["Mg", 0.0724, 0.4906, 0.4045], ["O", 0.9882, 0.0014, 0.7509], ["O", 0.7926, 0.9805, 0.9433], ["Mg", 0.9701, 0.7092, 0.9651], ["O", 0.7562, 0.3389, 0.8348], ["O", 0.374, 0.4541, 0.5762], ["O", 0.8928, 0.4257, 0.6599], ["O", 0.5471, 0.9039, 0.9791], ["O", 0.9602, 0.7553, 0.2027], ["Al", 0.8141, 0.7788, 0.154], ["Al", 0.1004, 0.9752, 0.4572], ["O", 0.1626, 0.9443, 0.5969], ["Mg", 0.3704, 0.1976, 0.7356], ["Al", 0.2469, 0.5817, 0.9973], ["Mg", 0.1111, 0.6354, 0.1977], ["Mg", 0.9499, 0.0088, 0.9256], ["Mg", 0.6029, 0.4587, 0.3078]]}, "run_times": ["r²SCAN and HSE06 on the channel's crystal in our DFT code (8 atoms): 26 s on 16 vCPUs (Intel Xeon).", "melt, quench and vibrations of the glass with PET-MAD, 6 runs (132 atoms): 1,480 to 3,333 s each on 4 vCPUs (AMD EPYC, Intel Xeon).", "r²SCAN relaxation of the glass in our DFT code, 6 runs (132 atoms): 103 to 296 s each on 16 vCPUs (AMD EPYC).", "levels of the glass in our DFT code, once with HSE06 and twice with dielectric-dependent PBE0, 6 runs (132 atoms): 271 to 443 s each on 16 vCPUs (AMD EPYC).", "melt and quench of the insulator on the channel with PET-MAD, 10 runs (247 atoms): 664 to 3,543 s each on 16 vCPUs (AMD EPYC, Intel Xeon).", "r²SCAN relaxation of the stack in our DFT code, 10 runs (247 atoms): 98 to 469 s each on 16 vCPUs (AMD EPYC, Intel Xeon)."]}